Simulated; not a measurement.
{"material": "amorphous SiO₂/largely crystalline HfO₂ with an oxide layer of 75% Zr and 25% Ga", "family": "dipole layers between amorphous silica and largely crystalline hafnia", "design": {"dopant": "Ga", "codopant": "Zr", "share": 75}, "added_cations_1e14_per_cm2": {"Ga": 1.81, "Zr": 5.44}, "method": "Learned potentials made this structure. NEP89 quenched the two films, and PET-MAD relaxed them, and then, with every mass set to 25 u, melted the middle of the stack at 5000 K, held it at 3200 K for 4.5 ps, cooled it to 1400 K in 9 ps and then to 100 K, and relaxed it. r²SCAN at 500 eV (PAW, Γ point, dipole correction) then relaxed it for up to 12 steps, towards 0.12 eV/Å. Atoms tagged 0 stayed where the potentials put them, and those tagged 2 moved as one body. The undoped stacks' and crystalline oxides' values were calculated beforehand in the DFT code, with the same PAW files. A threshold shift is the vacuum step of a blank, which is the same stack with a layer of HfO₂, less this stack's.", "check_against_measurements": "This method missed its check: for six elements, differences between mean shifts were 0.32 V off, where 0.25 was allowed and predicting no change gives 0.44. That supports a large change's direction, and not its size. The other quantities are unchecked. No measured shift was compared for Ga. No measured shift was compared for Zr.", "limits": "There is no silicon channel, gate metal or fixed charge, and the layer was put at the interface by hand. The potentials have no explicit long-range electrostatics. PET-MAD's energies favour large dipoles more than r²SCAN's do, so it probably exaggerates differences between layers. The slab's free faces can set its gap. The melt's height is fixed by an assumed volume for each oxide, which the added thickness mostly repeats.", "note": "This is one small glass. Its step scatters from glass to glass by 0.6 to 1.2 V, depending on the layer, so only the mean of many is a prediction. A state's shares are as the DFT code divides it among the atoms, and another division would give other shares.", "zero_of_the_shifts": "The blank only adds HfO₂ to HfO₂, which should shift nothing, yet its vacuum step lies 0.26 ± 0.05 V from that of the stack with no layer, for an unknown cause. So the zero of these shifts is unsure by about that much, and those from the blank were mostly more negative than the measured ones. This layer's mean shift is negative from the blank and positive from the stack with no layer, so the calculation doesn't show which way it moves a threshold.", "threshold_shift_of_all_cells_V": {"mean": -0.152, "standard_error": 0.068, "cells": 128, "mean_from_the_stack_with_no_layer": 0.113}, "r2SCAN": {"vacuum_step_hafnia_less_silica_eV": -2.567, "slab_gap_eV": 3.929, "highest_filled_state_shares": {"O": 0.95, "Si": 0.03, "Hf": 0.0, "Ga": 0.0, "Zr": 0.02}, "lowest_empty_state_shares": {"O": 0.4, "Si": 0.0, "Hf": 0.6, "Ga": 0.0, "Zr": 0.0}, "threshold_shift_V": 0.922, "largest_force_left_eV_per_angstrom": 0.169, "dopants": {"Ga": {"effective_coordination_number": 3.82, "oxygen_bond_angstrom": 1.834, "share_of_its_oxygens_on_Si": 0.0, "share_of_its_oxygens_on_Hf": 0.57}, "Zr": {"effective_coordination_number": 4.6, "oxygen_bond_angstrom": 2.03, "share_of_its_oxygens_on_Si": 0.45, "share_of_its_oxygens_on_Hf": 0.27}}, "Si_O_Si_bridges": 42, "oxygens_on_one_Si": 12, "O_O_bonds": 0}, "structure_from_the_learned_potentials": {"cell_angstrom": [10.5, 10.5, 29.0], "elements": "O O O O O O Si Si Si O O O Si O Si Si Si Si O O O O O Si O O O Si O O Si O O O Si O O O Si O O Si O O O O O Si Si O Si O O O O O Si O O Si O Si O Si Si Si O O Si O O O O Hf Hf O Hf Hf O O Hf O O O Hf O O O O O O O Hf O Hf O O O O O Hf Hf O O O Hf Hf Hf O Hf O Hf O O O Hf O Hf O O O O O Hf O O O O O Hf O O Hf O Hf O O O Hf O O Hf Hf O O O O Ga O Zr O O O O Zr O O Zr O O Zr O O Zr O Ga Zr", "tags": "11001100000011010001100001110101101101101100000100001011100001010101011112222112122221212122212121222122211211112112121221211112221211111111221211111111111111111111111", "positions_angstrom": [[9.892, 7.878, 11.645], [3.311, 5.919, 10.742], [2.245, 6.961, 5.945], [9.739, 0.756, 5.158], [10.395, 2.129, 10.77], [7.869, 2.045, 11.47], [4.377, 3.445, 6.726], [8.325, 4.834, 6.507], [2.793, 5.748, 6.873], [3.972, 4.904, 6.094], [1.731, 2.239, 8.796], [9.006, 8.667, 5.486], [7.526, 9.312, 16.348], [6.028, 8.251, 12.679], [6.05, 4.673, 8.734], [9.319, 1.455, 11.774], [5.438, 9.182, 6.562], [8.047, 7.608, 6.283], [8.058, 1.578, 6.929], [2.442, 1.754, 11.308], [4.629, 8.036, 10.397], [2.16, 9.079, 7.696], [0.265, 2.458, 6.735], [9.608, 6.411, 8.518], [4.755, 3.789, 8.286], [6.781, 3.848, 9.922], [1.821, 0.687, 15.206], [0.009, 9.323, 11.347], [3.973, 8.956, 5.887], [8.081, 6.288, 12.633], [6.451, 1.424, 6.807], [6.456, 3.899, 12.603], [3.593, 3.972, 12.538], [10.213, 9.863, 7.365], [8.632, 6.942, 11.255], [1.53, 4.118, 10.812], [1.187, 9.284, 5.288], [5.612, 6.083, 9.287], [3.924, 1.097, 11.254], [9.506, 5.06, 7.619], [9.256, 6.016, 10.048], [2.559, 4.935, 11.771], [5.422, 9.258, 8.206], [1.712, 4.614, 7.345], [3.032, 2.526, 6.612], [6.487, 8.022, 6.156], [5.645, 2.652, 6.095], [4.152, 6.684, 9.618], [9.346, 2.083, 6.069], [3.34, 6.514, 8.186], [2.411, 8.58, 6.16], [6.914, 4.845, 7.353], [6.263, 10.036, 10.525], [8.411, 7.38, 7.892], [0.63, 9.443, 9.846], [9.292, 10.373, 11.462], [1.397, 2.561, 10.38], [0.404, 7.352, 8.289], [8.251, 6.157, 5.57], [1.647, 2.975, 7.367], [6.047, 0.08, 6.003], [6.063, 8.505, 11.076], [5.942, 1.275, 8.34], [6.571, 2.987, 11.29], [10.173, 9.781, 5.744], [5.409, 0.011, 9.221], [8.738, 3.546, 5.585], [3.948, 0.367, 9.801], [0.667, 8.96, 8.309], [5.204, 2.096, 11.24], [3.957, 0.109, 12.538], [4.493, 2.044, 14.805], [9.128, 5.214, 16.485], [2.045, 4.452, 22.309], [9.042, 4.446, 22.316], [0.293, 0.31, 22.018], [0.298, 7.035, 23.411], [7.306, 7.978, 19.707], [5.644, 9.431, 19.904], [7.296, 5.561, 22.031], [9.143, 0.118, 18.427], [7.296, 0.312, 22.025], [5.547, 5.892, 23.842], [0.277, 3.032, 21.827], [3.794, 1.782, 23.41], [1.646, 5.819, 16.353], [2.043, 0.642, 23.828], [3.404, 4.283, 15.351], [5.542, 3.08, 23.795], [8.678, 2.531, 15.893], [2.053, 8.335, 23.774], [3.812, 8.284, 21.822], [0.289, 1.784, 23.41], [7.238, 6.425, 18.275], [3.803, 7.037, 23.41], [3.886, 6.627, 18.13], [9.049, 8.333, 23.788], [0.237, 6.545, 18.38], [2.049, 5.896, 23.834], [2.037, 3.082, 23.777], [5.548, 9.697, 22.306], [0.284, 8.011, 19.764], [9.045, 0.637, 23.835], [3.798, 0.312, 22.016], [5.553, 8.334, 23.785], [7.263, 2.61, 19.677], [5.344, 0.203, 18.234], [5.548, 4.446, 22.318], [9.752, 1.577, 13.351], [3.711, 2.825, 19.7], [3.757, 4.113, 18.163], [5.496, 5.412, 18.592], [5.54, 0.637, 23.833], [7.279, 1.029, 18.358], [2.047, 9.446, 20.2], [7.292, 1.783, 23.418], [7.138, 3.9, 18.067], [9.044, 9.696, 22.308], [2.114, 6.948, 19.935], [9.051, 5.89, 23.839], [3.802, 3.033, 21.829], [0.377, 9.335, 18.239], [3.8, 5.559, 22.026], [1.972, 0.092, 18.518], [9.12, 1.644, 19.87], [5.534, 4.163, 20.167], [4.744, 6.104, 13.978], [9.036, 3.08, 23.793], [7.29, 3.03, 21.832], [2.046, 9.701, 22.302], [0.421, 4.079, 18.139], [0.294, 5.558, 22.025], [3.833, 8.047, 19.686], [2.034, 4.199, 20.147], [0.306, 2.763, 19.667], [9.022, 4.131, 20.099], [8.871, 10.307, 16.19], [3.657, 9.432, 18.196], [2.099, 5.552, 18.444], [5.529, 6.878, 20.03], [0.292, 8.283, 21.825], [7.3, 7.037, 23.417], [9.037, 5.487, 18.589], [7.302, 8.282, 21.827], [6.083, 10.046, 16.503], [1.126, 9.612, 12.483], [3.576, 1.446, 17.758], [7.719, 4.0, 16.208], [2.035, 1.619, 19.885], [10.093, 1.414, 15.254], [6.476, 4.841, 15.251], [8.998, 6.911, 20.082], [9.036, 9.445, 20.149], [7.406, 7.743, 10.572], [2.563, 9.925, 13.75], [1.852, 5.803, 12.977], [0.914, 3.03, 15.499], [2.828, 6.241, 14.634], [7.857, 8.92, 17.947], [0.325, 1.334, 17.951], [6.671, 6.84, 13.933], [7.426, 8.066, 15.345], [5.367, 1.678, 19.744], [2.976, 2.405, 15.901], [2.87, 8.24, 14.665], [0.31, 4.549, 16.26], [4.986, 3.889, 13.967]]}, "structure_after_r2SCAN": {"cell_angstrom": [10.5, 10.5, 29.0], "elements": "O O O O O O Si Si Si O O O Si O Si Si Si Si O O O O O Si O O O Si O O Si O O O Si O O O Si O O Si O O O O O Si Si O Si O O O O O Si O O Si O Si O Si Si Si O O Si O O O O Hf Hf O Hf Hf O O Hf O O O Hf O O O O O O O Hf O Hf O O O O O Hf Hf O O O Hf Hf Hf O Hf O Hf O O O Hf O Hf O O O O O Hf O O O O O Hf O O Hf O Hf O O O Hf O O Hf Hf O O O O Ga O Zr O O O O Zr O O Zr O O Zr O O Zr O Ga Zr", "tags": "11001100000011010001100001110101101101101100000100001011100001010101011112222112122221212122212121222122211211112112121221211112221211111111221211111111111111111111111", "positions_angstrom": [[9.921, 7.904, 11.649], [2.998, 6.222, 10.634], [2.245, 6.961, 5.945], [9.739, 0.756, 5.158], [10.31, 2.109, 10.619], [7.801, 2.014, 11.476], [4.377, 3.445, 6.726], [8.325, 4.834, 6.507], [2.793, 5.748, 6.873], [3.972, 4.904, 6.094], [1.731, 2.239, 8.796], [9.006, 8.667, 5.486], [7.193, 9.71, 15.908], [6.039, 8.462, 12.574], [6.05, 4.673, 8.734], [9.274, 1.439, 11.66], [5.438, 9.182, 6.562], [8.047, 7.608, 6.283], [8.058, 1.578, 6.929], [2.374, 1.856, 11.297], [4.659, 8.088, 10.342], [2.16, 9.079, 7.696], [0.265, 2.458, 6.735], [9.608, 6.411, 8.518], [4.755, 3.789, 8.286], [6.837, 3.808, 9.858], [1.631, 0.852, 15.465], [0.011, 9.362, 11.337], [3.973, 8.956, 5.887], [8.031, 6.375, 12.582], [6.451, 1.424, 6.807], [6.465, 3.995, 12.512], [3.438, 4.189, 12.2], [10.213, 9.863, 7.365], [8.636, 7.011, 11.221], [1.328, 4.191, 10.663], [1.187, 9.284, 5.288], [5.526, 5.988, 9.448], [3.859, 1.189, 11.211], [9.506, 5.06, 7.619], [9.247, 6.04, 10.052], [2.3, 5.127, 11.558], [5.422, 9.258, 8.206], [1.712, 4.614, 7.345], [3.032, 2.526, 6.612], [6.487, 8.022, 6.156], [5.645, 2.652, 6.095], [4.103, 6.747, 9.608], [9.346, 2.083, 6.069], [3.34, 6.514, 8.186], [2.411, 8.58, 6.16], [6.914, 4.845, 7.353], [6.262, 10.131, 10.471], [8.411, 7.38, 7.892], [0.649, 9.456, 9.846], [9.235, 10.353, 11.394], [1.313, 2.602, 10.325], [0.404, 7.352, 8.289], [8.251, 6.157, 5.57], [1.647, 2.975, 7.367], [6.047, 0.08, 6.003], [6.092, 8.596, 10.976], [5.942, 1.275, 8.34], [6.561, 3.006, 11.24], [10.173, 9.781, 5.744], [5.364, 0.038, 9.189], [8.738, 3.546, 5.585], [3.912, 0.43, 9.777], [0.667, 8.96, 8.309], [5.131, 2.206, 11.243], [3.898, 0.207, 12.497], [4.118, 2.356, 14.499], [8.854, 5.591, 15.935], [1.735, 4.819, 21.774], [8.732, 4.813, 21.781], [-0.016, 0.677, 21.483], [-0.011, 7.402, 22.876], [6.975, 8.296, 19.215], [5.314, 9.773, 19.458], [6.986, 5.928, 21.496], [8.789, 0.494, 18.0], [6.986, 0.679, 21.49], [5.238, 6.259, 23.307], [-0.032, 3.399, 21.292], [3.485, 2.149, 22.876], [1.37, 6.104, 15.878], [1.734, 1.009, 23.293], [3.349, 4.73, 15.044], [5.232, 3.447, 23.26], [8.572, 2.912, 15.471], [1.744, 8.702, 23.239], [3.502, 8.651, 21.287], [-0.02, 2.151, 22.875], [6.939, 6.792, 17.747], [3.493, 7.404, 22.875], [3.56, 6.92, 17.602], [8.739, 8.7, 23.253], [-0.055, 6.933, 17.848], [1.739, 6.262, 23.299], [1.727, 3.449, 23.242], [5.239, 10.064, 21.771], [-0.002, 8.402, 19.224], [8.735, 1.004, 23.3], [3.488, 0.679, 21.481], [5.243, 8.701, 23.25], [6.961, 2.989, 19.19], [5.104, 0.532, 17.779], [5.238, 4.813, 21.783], [9.824, 1.619, 13.187], [3.425, 3.107, 19.192], [3.379, 4.349, 17.594], [5.211, 5.762, 18.012], [5.23, 1.004, 23.298], [6.978, 1.472, 17.83], [1.742, 9.806, 19.614], [6.983, 2.15, 22.883], [6.91, 4.269, 17.593], [8.734, 10.063, 21.774], [1.803, 7.295, 19.426], [8.742, 6.257, 23.304], [3.493, 3.4, 21.294], [0.03, 9.716, 17.698], [3.49, 5.926, 21.491], [1.675, 0.434, 17.799], [8.799, 2.007, 19.429], [5.204, 4.532, 19.602], [4.582, 6.342, 13.5], [8.726, 3.447, 23.258], [6.981, 3.397, 21.298], [1.737, 10.068, 21.767], [0.076, 4.447, 17.626], [-0.015, 5.925, 21.49], [3.502, 8.4, 19.147], [1.73, 4.533, 19.626], [-0.011, 3.114, 19.145], [8.733, 4.514, 19.592], [8.557, 10.66, 15.802], [3.392, 9.756, 17.648], [1.763, 5.89, 17.948], [5.204, 7.215, 19.469], [-0.017, 8.65, 21.29], [6.991, 7.404, 22.882], [8.752, 5.858, 18.061], [6.992, 8.648, 21.292], [5.764, 10.473, 15.955], [1.08, 9.762, 12.498], [3.45, 1.78, 17.397], [7.503, 4.283, 15.762], [1.706, 1.957, 19.237], [9.99, 1.67, 15.11], [6.154, 5.15, 15.02], [8.7, 7.278, 19.54], [8.74, 9.797, 19.658], [7.441, 7.831, 10.499], [2.482, 10.251, 13.77], [1.591, 5.931, 12.793], [0.814, 3.353, 15.106], [2.708, 6.559, 14.29], [7.386, 9.387, 17.549], [-0.09, 1.723, 17.438], [6.55, 6.997, 13.762], [7.209, 8.345, 15.099], [5.118, 2.009, 19.339], [2.801, 2.954, 15.723], [2.843, 8.543, 14.546], [0.014, 4.872, 15.699], [4.791, 4.132, 13.593]]}, "run_times": ["melt and quench of 2 cells with the learned potential PET-MAD, 64 runs (167 atoms): 3,161 to 8,061 s each on 4 vCPUs (AMD EPYC).", "r²SCAN relaxation, 128 runs (167 atoms): 102 to 1,540 s each on 16 vCPUs (AMD EPYC, Intel Xeon).", "HSE06 single point, 4 runs (167 atoms): 429 to 644 s each on 16 vCPUs (AMD EPYC)."]}